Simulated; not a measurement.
{"formula": "BaYIn", "space_group": "P4/nmm", "property": "altermagnetism and spin splitting", "method": {"name": "r²SCAN", "program": "dft", "known_error": "Its classing of a given order agreed with a second analysis for all 137 antiferromagnets in our tests, so it is as sure as the calculated order and structure."}, "notes": ["The remaining notes are on the crystal's structure and ground state.", "r²SCAN can give a metal moments that are too large, or that the real one lacks, and can choose the wrong order."], "values": {"is_altermagnet": false, "largest_spin_moment_within_a_sphere_μB": 0.28}, "structure": {"origin_choice": 2, "cell": {"a": 4.057, "c": 13.764}, "sites": [["Ba", "2c", 0.25, 0.25, 0.1456], ["Y", "2c", 0.25, 0.25, 0.4226], ["In", "2c", 0.25, 0.25, 0.6822]], "relaxed_in": "r²SCAN", "starting_structure": "a calculated one from the Alexandria database"}, "ground_state": {"method": "r²SCAN", "program": "dft", "energy_above_hull_meV_per_atom": 50, "magnetic_order": "antiferromagnetic"}, "notes_on_the_results": {"notes": ["In the calculated order, spins are parallel out to 11.47 Å, and opposed in all of the Y–Y pairs at 11.98 Å and in none at 12.02 Å. The real crystal's pattern can be another.", "It isn't an altermagnet, since a translation takes one spin's atoms to the other's, which makes the two spins' bands the same at every k-point. None of the orders that were searched is one.", "The remaining notes are on the crystal's structure and ground state.", "Another structure of this formula, one from Alexandria in space group P4/nmm too but with its atoms arranged differently, lies 39 meV per atom below the crystal."]}}